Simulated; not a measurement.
{"formula": "Y2HfIr3", "space_group": "P4/mmm", "property": "relaxed structure and formation energy", "method": {"name": "r²SCAN", "program": "our DFT code", "known_error": "On alloys and other crystals with few anions or none in our tests, it missed measured formation enthalpies by 0.05 eV per atom and volumes by 1.5% on average. Its competing phases and elements may have used any of our builds. Put on one zero, their energies agreed within 0.13 meV per atom in nine of ten, but about one magnetic run in fifty ended in another state."}, "notes": ["A learned potential took the relaxation's first steps, and DFT finished it. No distortion of lower symmetry was looked for, except any that an order of spins or orbitals brings, so the crystal may be unstable against one.", "The values with spin–orbit coupling rest on a further run, with no atom moved. All the others leave it out. In our tests on six compounds, our DFT code and VASP differed by 0.01 eV per atom on average in the coupling's effect on the formation energy.", "The hull is built from a list of measured and predicted phases of these elements, in the same method. Most of those were relaxed by a learned potential and then loosely by DFT, which in a few left the potential's cell as it was.", "In our tests the cohesive energies of 22 transition metals missed by 0.4 eV per atom on average, and a compound carries its elements' errors in proportion.", "The states at the Fermi level are averaged over about 0.1 eV.", "A label such as Ir1 counts that element's sites, in the structure's order.", "The formation energy is relative to hcp Y (ferromagnetic in r²SCAN, unlike the real metal; the moments lower that metal by about 40 meV per Y atom), hcp Hf and fcc Ir.", "Our list of phases has no other structure of this formula, so none was compared."], "structure": {"cell": {"a": 3.266, "c": 10.75}, "sites": [["Y", "2g", 0, 0, 0.3313], ["Hf", "1a", 0, 0, 0], ["Ir", "1d", 0.5, 0.5, 0.5], ["Ir", "2h", 0.5, 0.5, 0.1451]], "relaxed_in": "r²SCAN", "before_relaxation": {"source": "a guess, made by putting other elements into another crystal's structure, and relaxing or resizing it with learned potentials", "space_group": "P4/mmm", "cell": {"a": 3.288, "c": 10.666}, "sites": [["Y", "2g", 0, 0, 0.3314], ["Hf", "1a", 0, 0, 0], ["Ir", "1d", 0.5, 0.5, 0.5], ["Ir", "2h", 0.5, 0.5, 0.1454]]}}, "values": {"formation_energy_eV_per_atom": -0.925, "energy_above_hull_meV_per_atom": 1, "cohesive_energy_eV_per_atom": 6.92, "band_gap_eV": 0.0, "states_at_fermi_level_per_eV_per_atom": 0.41, "unenhanced_sommerfeld_coefficient_mJ_per_K2_per_mol_of_atoms": 0.97, "density_g_per_cm3": 13.51, "volume_Å3_per_atom": 19.12, "magnetic_order": "none", "list_of_orders": [{"order": "spins opposed in none of the Ir2–Ir2 pairs at 3.12 Å and all at 7.63 Å (0.2 μB on Ir)", "energy_meV_per_magnetic_atom": -2.9}, {"order": "parallel spins (0.1 μB on Ir)", "energy_meV_per_magnetic_atom": -2.0}, {"order": "spins opposed in all of the Ir2–Ir2 pairs at 3.12 Å and none at 7.63 Å (0.2 μB on Ir)", "energy_meV_per_magnetic_atom": -2.0}, {"order": "spins opposed in all of the Ir2–Ir2 pairs at 3.12 Å and all at 7.63 Å (0.2 μB on Ir)", "energy_meV_per_magnetic_atom": -1.8}, {"order": "no moments", "energy_meV_per_magnetic_atom": 0}], "formation_energy_with_spin_orbit_eV_per_atom": -0.91, "band_gap_with_spin_orbit_eV": 0.0, "states_at_fermi_level_with_spin_orbit_per_eV_per_atom": 0.42, "dimensions_of_bonding": 3, "is_polar": false, "nearest_neighbours_Å": {"Hf–Ir": 2.79, "Y–Ir": 2.94}, "neighbours": {"Y": "8 Ir (4 at 2.94 and 4 at 3.06 Å), 5 Y (4 at 3.27 and 1 at 3.63 Å) and 1 Hf at 3.56 Å", "Hf": "8 Ir at 2.79 Å, 4 Hf at 3.27 Å and 2 Y at 3.56 Å", "Ir1": "8 Y at 2.94 Å and 4 Ir at 3.27 Å [distorted cuboctahedron]", "Ir2": "4 Hf at 2.79 Å, 4 Y at 3.06 Å and 5 Ir (1 at 3.12 and 4 at 3.27 Å)"}, "lowest_mixture_of_other_formulas": [{"formula": "Y4Ir3", "space_group": "R-3m", "share_of_atoms": 0.467, "formation_energy_eV_per_atom": -0.859, "structure_is_from": "Alexandria"}, {"formula": "HfIr", "space_group": "Cmcm", "share_of_atoms": 0.333, "formation_energy_eV_per_atom": -1.053, "structure_is_by_analogy": true}, {"formula": "YIr2", "space_group": "Fd-3m", "share_of_atoms": 0.2, "formation_energy_eV_per_atom": -0.872, "structure_is_from": "the Materials Project"}], "energy_above_that_mixture_meV_per_atom": 1}, "notes_on_the_results": {"notes": ["The relaxed crystal is itself among the listed phases, one built by analogy with a form of Sc₂HfIr₃.", "No state is clearly lower than this one, of those found from 14 collinear starts. The list's distances and energies, per magnetic atom, are from rougher runs with fewer k-points, on the structure relaxed from parallel spins. With the two compared states relaxed and with the full k-points, the lowest of them lies 0.1 meV per magnetic atom below this state, which is too little to count. The atoms that count as magnetic here are 2/3 of the Ir."]}, "run_times": {"relaxation_and_ground_state": ["The learned potential PET-MAD, first guess at the structure, which DFT may not use (6 atoms): 11 s on 4 vCPUs (Intel Xeon).", "Our DFT code, r²SCAN single point, 20 runs: from 11 s (6 atoms, 100 k-points, spin-polarised) to 1.8 min (12 atoms, 144 k-points, spin-polarised, light settings) on 4 vCPUs (Intel Xeon), summing to 16 min.", "Our DFT code, r²SCAN single point, 2 runs (12 atoms, 484 k-points, spin-polarised): 33 to 39 s each on 16 vCPUs (AMD EPYC).", "Our DFT code, r²SCAN relaxation, 7 runs: from 6 s (6 atoms, 726 k-points, 4 steps) to 25 s (12 atoms, 162 k-points, spin-polarised, 2 steps) on 16 vCPUs, summing to 1.9 min.", "Our DFT code, r²SCAN single point with band energies (6 atoms, 392 k-points, bands at 198 k-points): 35 s on 4 vCPUs (Intel Xeon).", "Our DFT code, r²SCAN single point with density of states (6 atoms, 243 k-points, 1,944-point k-mesh for the density of states): 17 s on 4 vCPUs (Intel Xeon).", "Our DFT code, r²SCAN+SOC single point with density of states (6 atoms, 243 k-points, 1,944-point k-mesh for the density of states): 12 s on 16 vCPUs (AMD EPYC).", "Together these used 2.0 vCPU-hours."]}}